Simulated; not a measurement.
{"material": "amorphous Mg₂Y₂O₅ on GaN", "family": "amorphous insulators on GaN and silicon carbide", "design": {"channel": "GaN", "host": "Y", "guest": "Mg", "share": 0.5, "nitrogen": 0}, "what": "one cell of amorphous Mg₂Y₂O₅", "formula": "Mg24Y24O60", "method": "Quenched from the melt with the learned potential PET-MAD, which also gave the vibrations, and relaxed with its cell in r²SCAN (our DFT code). The gap with vibrations is from one snapshot, so its difference from the gap at rest is noisy. A gap is at Γ. It passes over one filled level for every 20 anions, and up to as many empty ones that are spread over fewer than ten atoms. The optical permittivity is from r²SCAN in VASP.", "check_against_measurements": {"summary": "Barriers for holes were compared with 18 photoemission values from three groups, mostly of simple oxides on GaN. A change of insulator within one group's values was 0.63 eV off, against 1.03 eV for predicting no change, but among the metal oxides alone it was hardly better than predicting no change. Barriers for electrons failed the same check (1.6 eV off, no better than no change), and oxynitrides, the interface's own dipole and the other properties are unchecked.", "properties": {"barrier for holes": {"bar": "missed, with an error in a change of 0.63 eV, where 0.5 was allowed and predicting no change gives 1.03", "least_change_taken_as_resolved": "0.65 eV"}}, "failed": {"barrier for electrons": "an error in a change of 1.63 eV, against a bar of 0.50 and 1.60 for predicting no change"}}, "known_limit": "Against 12 measured cases on GaN and SiC, ten of this method's conduction edges were within about 0.8 eV, as often high as low. MgO's was about 3 eV too low, and that of an oxide of Al and Ti 1.5 eV too high. So a change in the barrier for electrons between insulators was no better than predicting none.", "caveats": ["By our own rule, a cell is partly crystallised if its cations' strongest Bragg peak is over half a perfect crystal's. Glassy ones have 0.15 to 0.4 of it, and some lie between.", "The hybrid's gaps of these glasses can miss those of real films by about 2 eV either way. Silica's is 9.9 eV against a measured 8.9 (Afanas'ev and Stesmans, 2000), and MgO's barriers on GaN are 2.3 eV for holes and 0.1 for electrons, against a measured 1.2 and 2.8 (Supardan and colleagues, 2019)."], "quench_ps": 14.1, "partly_crystallised": false, "density_g_cm3": 4.124, "optical_permittivity_zz": 3.437, "gap_ev": {"r2scan": 3.739, "hse06": 4.703, "dielectric_dependent_pbe0": 5.8, "dielectric_dependent_pbe0_with_vibrations": 5.365}, "cations": {"Mg": {"anions_around": 4.417, "median_bond_angstrom": 2.007}, "Y": {"anions_around": 6.25, "median_bond_angstrom": 2.29}}, "largest_force_left_ev_angstrom": 0.025, "structure_from_learned_potential": {"lattice_angstrom": [[11.431, 0.0, 0.0], [0.0, 11.431, 0.0], [0.0, 0.0, 11.431]], "sites_fractional": [["Mg", 0.7485, 0.2418, 0.1112], ["O", 0.4964, 0.0441, 0.916], ["O", 0.9338, 0.2072, 0.8508], ["Mg", 0.8601, 0.7395, 0.6052], ["Y", 0.1216, 0.9489, 0.2522], ["O", 0.3419, 0.5497, 0.799], ["O", 0.3918, 0.3654, 0.3565], ["Y", 0.2363, 0.3605, 0.9951], ["O", 0.649, 0.1796, 0.6948], ["O", 0.5725, 0.6208, 0.5215], ["O", 0.2614, 0.8046, 0.2255], ["O", 0.0456, 0.3438, 0.3665], ["O", 0.0429, 0.9081, 0.8386], ["O", 0.3322, 0.9525, 0.6517], ["Y", 0.9902, 0.5271, 0.7051], ["Mg", 0.955, 0.4586, 0.463], ["Y", 0.2498, 0.0802, 0.5156], ["O", 0.8126, 0.7504, 0.7681], ["Mg", 0.7457, 0.2439, 0.3602], ["Mg", 0.5684, 0.0039, 0.3175], ["O", 0.0356, 0.9878, 0.0868], ["Mg", 0.9639, 0.3628, 0.9197], ["Mg", 0.991, 0.1742, 0.36], ["Y", 0.5984, 0.7471, 0.2088], ["Y", 0.716, 0.5562, 0.4051], ["Y", 0.4711, 0.0648, 0.7278], ["O", 0.1601, 0.1258, 0.3326], ["Y", 0.2083, 0.3926, 0.4359], ["O", 0.0267, 0.5489, 0.1099], ["O", 0.8497, 0.5772, 0.5536], ["O", 0.3537, 0.2631, 0.1171], ["O", 0.5385, 0.7069, 0.8036], ["Mg", 0.3552, 0.9087, 0.3211], ["Mg", 0.5183, 0.3243, 0.8846], ["O", 0.1277, 0.6674, 0.748], ["Y", 0.5018, 0.5675, 0.6865], ["O", 0.8518, 0.4605, 0.8184], ["O", 0.8116, 0.8707, 0.5099], ["O", 0.0932, 0.0261, 0.6103], ["Y", 0.7288, 0.0331, 0.5668], ["Mg", 0.1997, 0.6072, 0.8912], ["O", 0.1104, 0.5318, 0.5403], ["Mg", 0.9064, 0.6503, 0.1889], ["Mg", 0.0495, 0.8432, 0.9914], ["Y", 0.1536, 0.7184, 0.4365], ["Y", 0.7123, 0.4658, 0.9508], ["O", 0.3992, 0.199, 0.6059], ["Mg", 0.5785, 0.9296, 0.0099], ["O", 0.2184, 0.9057, 0.4268], ["O", 0.3581, 0.2533, 0.8698], ["Y", 0.992, 0.182, 0.6644], ["Mg", 0.4461, 0.8399, 0.5533], ["Mg", 0.8821, 0.9025, 0.8039], ["O", 0.5463, 0.5669, 0.2728], ["Mg", 0.3139, 0.859, 0.071], ["O", 0.9452, 0.9639, 0.3263], ["O", 0.1699, 0.2585, 0.5869], ["O", 0.8963, 0.7871, 0.0596], ["O", 0.1248, 0.4228, 0.8321], ["O", 0.6453, 0.115, 0.4167], ["O", 0.5766, 0.9254, 0.6433], ["O", 0.0734, 0.2832, 0.0469], ["O", 0.8479, 0.0362, 0.7151], ["O", 0.8683, 0.218, 0.2476], ["O", 0.9284, 0.3603, 0.6123], ["O", 0.8404, 0.3797, 0.0523], ["O", 0.3103, 0.0202, 0.1282], ["O", 0.5175, 0.4514, 0.0028], ["O", 0.8727, 0.5036, 0.3119], ["Y", 0.5074, 0.2451, 0.4536], ["Y", 0.4628, 0.6298, 0.961], ["O", 0.2878, 0.5369, 0.0396], ["Y", 0.845, 0.957, 0.1527], ["Y", 0.9679, 0.3835, 0.1922], ["Y", 0.1811, 0.6393, 0.1631], ["O", 0.8243, 0.101, 0.0394], ["O", 0.7164, 0.9113, 0.9018], ["Y", 0.2883, 0.3365, 0.7074], ["Y", 0.4177, 0.5767, 0.416], ["O", 0.3288, 0.7058, 0.5489], ["O", 0.6748, 0.3637, 0.4784], ["O", 0.7698, 0.7205, 0.2859], ["O", 0.5997, 0.431, 0.7703], ["O", 0.4093, 0.0821, 0.3617], ["O", 0.8948, 0.1323, 0.5001], ["O", 0.6465, 0.9406, 0.1734], ["Mg", 0.6494, 0.8229, 0.7597], ["Mg", 0.3047, 0.1539, 0.2403], ["O", 0.6673, 0.6448, 0.0266], ["O", 0.5022, 0.8437, 0.3689], ["Y", 0.7417, 0.3572, 0.6607], ["O", 0.2407, 0.5668, 0.3357], ["Mg", 0.9679, 0.9641, 0.5103], ["O", 0.3537, 0.4635, 0.5765], ["Mg", 0.3831, 0.1281, 0.009], ["Mg", 0.7766, 0.7463, 0.9459], ["Y", 0.1522, 0.8616, 0.6981], ["Mg", 0.9931, 0.1339, 0.0036], ["O", 0.6592, 0.2654, 0.9544], ["O", 0.031, 0.738, 0.2882], ["O", 0.472, 0.7974, 0.0591], ["O", 0.6268, 0.2824, 0.2352], ["Mg", 0.8887, 0.8043, 0.372], ["Y", 0.7485, 0.1203, 0.8652], ["O", 0.0231, 0.7963, 0.5573], ["Y", 0.4898, 0.3915, 0.1843], ["Mg", 0.2464, 0.5912, 0.6491], ["O", 0.1978, 0.7552, 0.9939]]}, "structure_after_r2scan": {"lattice_angstrom": [[11.425, -0.295, 0.379], [-0.295, 11.204, -0.261], [0.379, -0.261, 11.591]], "sites_fractional": [["Mg", 0.7345, 0.2385, 0.0961], ["O", 0.4867, 0.0337, 0.9145], ["O", 0.9382, 0.2118, 0.8468], ["Mg", 0.839, 0.7427, 0.5911], ["Y", 0.1335, 0.9545, 0.2405], ["O", 0.3468, 0.5401, 0.7832], ["O", 0.3734, 0.3164, 0.3474], ["Y", 0.2376, 0.3551, 0.0003], ["O", 0.6582, 0.1783, 0.6959], ["O", 0.5626, 0.6621, 0.5247], ["O", 0.2666, 0.8026, 0.2401], ["O", 0.0433, 0.3464, 0.3588], ["O", 0.0659, 0.9174, 0.8373], ["O", 0.3482, 0.9594, 0.6362], ["Y", 0.9715, 0.5698, 0.6993], ["Mg", 0.9392, 0.4383, 0.4708], ["Y", 0.2503, 0.0924, 0.5189], ["O", 0.8215, 0.7523, 0.7598], ["Mg", 0.746, 0.248, 0.3374], ["Mg", 0.5632, 0.9966, 0.3258], ["O", 0.0414, 0.0042, 0.0856], ["Mg", 0.9738, 0.3729, 0.9205], ["Mg", 0.9945, 0.1661, 0.353], ["Y", 0.6112, 0.7346, 0.1911], ["Y", 0.7032, 0.5527, 0.4087], ["Y", 0.4758, 0.0744, 0.7291], ["O", 0.1665, 0.1291, 0.3401], ["Y", 0.2072, 0.3917, 0.433], ["O", 0.0249, 0.5405, 0.1168], ["O", 0.8404, 0.5784, 0.5433], ["O", 0.3525, 0.2613, 0.1116], ["O", 0.5394, 0.7015, 0.7861], ["Mg", 0.3407, 0.8937, 0.3621], ["Mg", 0.5173, 0.3231, 0.8977], ["O", 0.1359, 0.6676, 0.7576], ["Y", 0.5131, 0.5493, 0.6674], ["O", 0.8696, 0.4808, 0.8364], ["O", 0.818, 0.8681, 0.4941], ["O", 0.099, 0.0296, 0.6274], ["Y", 0.7426, 0.0366, 0.5584], ["Mg", 0.2014, 0.5976, 0.8904], ["O", 0.1001, 0.5371, 0.5419], ["Mg", 0.9144, 0.6645, 0.1583], ["Mg", 0.0574, 0.8554, 0.9866], ["Y", 0.1297, 0.7088, 0.4405], ["Y", 0.7187, 0.4688, 0.9586], ["O", 0.4013, 0.2073, 0.6128], ["Mg", 0.5722, 0.9328, 0.0164], ["O", 0.1772, 0.9092, 0.4357], ["O", 0.3585, 0.2487, 0.8664], ["Y", 0.9943, 0.1933, 0.6627], ["Mg", 0.4738, 0.8306, 0.5647], ["Mg", 0.9345, 0.8955, 0.7465], ["O", 0.5461, 0.5615, 0.2808], ["Mg", 0.3239, 0.8517, 0.083], ["O", 0.9536, 0.965, 0.3172], ["O", 0.1723, 0.2698, 0.5867], ["O", 0.8999, 0.7963, 0.055], ["O", 0.1422, 0.4141, 0.846], ["O", 0.6481, 0.1226, 0.4223], ["O", 0.5903, 0.9303, 0.6502], ["O", 0.0652, 0.2841, 0.0478], ["O", 0.85, 0.0265, 0.7072], ["O", 0.8706, 0.1843, 0.2385], ["O", 0.9151, 0.3668, 0.6222], ["O", 0.8305, 0.3857, 0.0666], ["O", 0.3062, 0.0189, 0.1302], ["O", 0.5186, 0.4522, 0.0188], ["O", 0.8184, 0.4124, 0.3512], ["Y", 0.5037, 0.2515, 0.4566], ["Y", 0.473, 0.6206, 0.9451], ["O", 0.29, 0.5419, 0.0286], ["Y", 0.8527, 0.9885, 0.1584], ["Y", 0.958, 0.3725, 0.1946], ["Y", 0.1838, 0.6357, 0.1666], ["O", 0.8231, 0.104, 0.0267], ["O", 0.7038, 0.9121, 0.9059], ["Y", 0.2886, 0.346, 0.715], ["Y", 0.4133, 0.6236, 0.4119], ["O", 0.302, 0.7297, 0.5456], ["O", 0.6172, 0.404, 0.5307], ["O", 0.7746, 0.6912, 0.2735], ["O", 0.6006, 0.4432, 0.7922], ["O", 0.4056, 0.0654, 0.3707], ["O", 0.9167, 0.125, 0.5013], ["O", 0.6496, 0.9351, 0.1808], ["Mg", 0.6532, 0.8294, 0.7642], ["Mg", 0.3202, 0.1598, 0.2521], ["O", 0.6751, 0.6538, 0.018], ["O", 0.4921, 0.8271, 0.3755], ["Y", 0.7294, 0.36, 0.6706], ["O", 0.2447, 0.5651, 0.3338], ["Mg", 0.9972, 0.9597, 0.5003], ["O", 0.3526, 0.4782, 0.5567], ["Mg", 0.37, 0.1201, 0.0059], ["Mg", 0.7868, 0.7669, 0.9364], ["Y", 0.1786, 0.8632, 0.6889], ["Mg", 0.9964, 0.132, 0.9844], ["O", 0.6585, 0.2617, 0.9481], ["O", 0.0245, 0.7252, 0.2897], ["O", 0.4758, 0.7849, 0.0595], ["O", 0.6186, 0.2721, 0.234], ["Mg", 0.8805, 0.8068, 0.3486], ["Y", 0.7536, 0.1074, 0.8588], ["O", 0.0126, 0.7923, 0.5933], ["Y", 0.486, 0.3856, 0.1918], ["Mg", 0.2463, 0.5938, 0.6432], ["O", 0.192, 0.7585, 0.0116]]}, "run_times": ["r²SCAN and HSE06 on the channel's crystal in our DFT code (4 atoms): 11 s on 16 vCPUs (Intel Xeon).", "melt, quench and vibrations of the glass with PET-MAD, 6 runs (108 atoms): 1,428 to 1,977 s each on 4 vCPUs (AMD EPYC).", "r²SCAN relaxation of the glass in our DFT code, 6 runs (108 atoms): 84 to 479 s each on 16 vCPUs (AMD EPYC, Intel Xeon).", "levels of the glass in our DFT code, once with HSE06 and twice with dielectric-dependent PBE0, 6 runs (108 atoms): 195 to 563 s each on 16 vCPUs (AMD EPYC, Intel Xeon).", "melt and quench of the insulator on the channel with PET-MAD, 10 runs (294 atoms): 842 to 1,812 s each on 16 vCPUs (AMD EPYC, Intel Xeon).", "r²SCAN relaxation of the stack in our DFT code, 10 runs (384 atoms): 378 to 953 s each on 16 vCPUs (AMD EPYC, Intel Xeon)."]}